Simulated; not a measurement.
{"formula": "Cs5Au4I", "space_group": "P4/mmm", "property": "refractive index and optical absorption", "method": {"name": "r²SCAN with spin–orbit coupling, by independent particles, with the shift that would give HSE06's gap without the coupling, and without excitons, local fields or phonons", "program": "dft", "known_error": "In our tests it missed 15 measured gaps of compounds of Tl, Pb or Bi by 0.4 eV on average, mostly too low, and eight refractive indices were 4% too high."}, "notes": ["Each transition is smeared by 0.1 eV, which limits how well an onset is placed.", "The onsets share the error of HSE06's gap. In our tests on 150 semiconductors to which it gave 1 to 4 eV, HSE06 missed the measured gap by 0.3 eV on average, and was up to about 1 eV too narrow in ionic ones.", "The remaining notes are on the crystal's structure and ground state.", "In an intermetallic compound, boride, carbide or silicide of a transition metal, the gap in r²SCAN can be too wide as well as too narrow."], "caution": "Some of these results are doubtful; see the notes after them.", "values": {"refractive_index_at_long_wavelengths": 2.3, "electronic_permittivity": 5.29, "refractive_index_at_589_nm": 2.67, "refractive_index_at_589_nm_by_polarisation": {"across c": 2.66, "along c": 2.68}, "birefringence_at_long_wavelengths": 0.009, "birefringence_at_589_nm": 0.012, "abbe_number": null, "onset_of_direct_absorption_at_1_per_μm_eV": 1.93, "onset_above_band_gap_eV": 0.41, "onset_of_direct_absorption_at_10_per_μm_eV": 2.48, "direct_absorption_at_589_nm_per_μm": 1.8, "efficiency_of_an_ideal_solar_cell_0.5_μm_thick_by_direct_absorption_percent": 17.6}, "structure": {"cell": {"a": 4.361, "c": 21.632}, "sites": [["Cs", "1a", 0, 0, 0], ["Cs", "2g", 0, 0, 0.1942], ["Cs", "2g", 0, 0, 0.3902], ["Au", "2h", 0.5, 0.5, 0.0972], ["Au", "2h", 0.5, 0.5, 0.2903], ["I", "1d", 0.5, 0.5, 0.5]], "relaxed_in": "r²SCAN", "starting_structure": "a calculated one from the Alexandria database"}, "ground_state": {"method": "r²SCAN", "program": "dft", "energy_above_hull_meV_per_atom": 13, "magnetic_order": "none"}, "notes_on_the_results": {"notes": ["Every transition is moved down by 0.01 eV, which without the coupling would make the least direct gap 2.19 eV, as in HSE06. The coupling narrows r²SCAN's least direct gap by 0.34 eV, to 1.86 eV, which the shift makes 1.85 eV. It narrows r²SCAN's band gap by 0.04 eV, and the same change turns the 1.55 eV in HSE06 into 1.51 eV.", "The absorption at 589 nm is rough: near that height above the edge, a sum on this k-mesh without the coupling is up to 20% off the converged absorption. The absorption that is given below without the coupling is the converged one.", "Some polarisation reaches 1 per μm at 1.91 eV, and at 2.05 eV all of them do, a spread of 0.14 eV. By axis, it is first reached at 1.91 eV across c and 2.05 eV along c.", "Up to 9 eV, the mean ε₂, smoothed by 0.1 eV, has a peak of 7.3 at 3.6 eV.", "Light of 589 nm lies above the direct gap, so the index there is the real part of a complex one, which we haven't tested and which can change fast with the wavelength. The mean index rises by 0.2598 from 656 to 486 nm, for an Abbe number of 6.4, which doesn't count, since the crystal absorbs at or near those wavelengths.", "Sunlight (AM1.5G) offers 28.6 mA/cm² above the band gap of 1.51 eV, of which a film 500 nm thick on a mirror, with no reflection at its front, absorbs 16.0 by direct transitions. With only the radiative loss of a perfect absorber with that gap, a film's efficiency would be 17.6%. With so indirect a gap a real film also absorbs with a phonon's help, as silicon does, and could be far more efficient.", "Without the coupling, by the same functional and shift, absorption would reach 1 per μm at 2.20 eV, which is 0.65 eV above its band gap of 1.55 eV; the spread between polarisations would be 0.16 eV; the index at 589 nm would be 2.64; a film's efficiency would be 11.7%."]}, "run_times": {"this_property": ["r²SCAN single point, 2 runs (10 atoms): 8 s (32 k-points) and 12 s (98 k-points) on 4 vCPUs (AMD EPYC).", "HSE06 single point with band energies (10 atoms, 36 k-points, bands at 3 k-points): 28 s on 16 vCPUs (AMD EPYC).", "r²SCAN+SOC single point with band energies (10 atoms, 32 k-points, with a search for the band edges over many further k-points): 25 s on 16 vCPUs (Intel Xeon).", "r²SCAN+SOC single point with independent-particle optics (10 atoms, 36 k-points, 2,304-point k-mesh for the optics, 276 bands): 7.8 min on 16 vCPUs (AMD EPYC).", "r²SCAN single point with independent-particle optics (10 atoms, 36 k-points, 2,304-point k-mesh for the optics, 138 bands): 2.3 min on 16 vCPUs (Intel Xeon).", "r²SCAN single point with independent-particle optics (10 atoms, 50 k-points, 138 bands, k·p interpolation between the k-points): 45 s on 4 vCPUs (AMD EPYC).", "Together these used 3.0 vCPU-hours."]}}